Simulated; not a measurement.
{"material": "amorphous ScTaO₄ on SiGe", "family": "amorphous insulators on silicon, germanium and other cubic channels", "design": {"channel": "SiGe", "host": "Ta", "guest": "Sc", "share": 0.5, "nitrogen": 0}, "what": "one cell of amorphous ScTaO₄", "formula": "Sc17Ta17O68", "method": "Quenched from the melt with the learned potential PET-MAD, which also gave the vibrations, and relaxed with its cell in r²SCAN (our DFT code). The gap with vibrations is from one snapshot, so its difference from the gap at rest is noisy. A gap is at Γ. It passes over one filled level for every 20 anions, and up to as many empty ones that are spread over fewer than ten atoms. The optical permittivity is from r²SCAN in VASP.", "check_against_measurements": {"summary": "This method failed its check, against internal photoemission from one group on 12 channels and photoemission from seven groups on silicon. Between channels, a change in the insulator's conduction edge over the channel's valence edge was 0.68 eV off (root mean square), where 0.5 was allowed and predicting no change gives 0.70. A change of insulator was 0.69 eV off for electrons, against 0.64, and 0.87 for holes, against 0.92. Without silica, both were about twice as far off as predicting no change. Against internal photoemission, the conduction edges of insulators other than silica lay 0.5 eV too low on silicon, on average, and 0.5 eV too high on germanium. Barriers for holes were 0.7 eV too high on average, and Al₂O₃'s and HfO₂'s on silicon 0.9 to 2.3 eV too high. Nine of the alloy channels weren't compared, SiGe among them. The channel's gap, which the barrier for electrons subtracts, is unchecked, as are the density, the permittivity and the bonds.", "properties": {}}, "caveats": ["By our own rule, a cell is partly crystallised if its cations' strongest Bragg peak is over half a perfect crystal's. Glassy ones have 0.15 to 0.4 of it, and some lie between.", "The hybrid's gaps of these glasses can miss those of real films by about 2 eV either way. Silica's is 9.9 eV against a measured 8.9 (Afanas'ev and Stesmans, 2000)."], "quench_ps": 14.1, "partly_crystallised": false, "density_g_cm3": 5.504, "optical_permittivity_zz": 3.745, "gap_ev": {"r2scan": 4.109, "hse06": 5.204, "dielectric_dependent_pbe0": 6.135, "dielectric_dependent_pbe0_with_vibrations": 5.966}, "cations": {"Sc": {"anions_around": 5.588, "median_bond_angstrom": 2.089}, "Ta": {"anions_around": 5.235, "median_bond_angstrom": 1.957}}, "largest_force_left_ev_angstrom": 0.029, "structure_from_learned_potential": {"lattice_angstrom": [[11.367, 0.0, 0.0], [0.0, 11.367, 0.0], [0.0, 0.0, 11.367]], "sites_fractional": [["O", 0.0973, 0.3115, 0.0047], ["O", 0.8806, 0.3393, 0.3819], ["O", 0.5333, 0.8657, 0.1737], ["O", 0.1623, 0.8134, 0.9066], ["Ta", 0.4558, 0.1431, 0.4845], ["O", 0.69, 0.8814, 0.7731], ["O", 0.3065, 0.1515, 0.5537], ["O", 0.04, 0.5679, 0.0269], ["O", 0.9287, 0.8453, 0.8327], ["Ta", 0.1249, 0.922, 0.0447], ["Sc", 0.6815, 0.4106, 0.0986], ["Sc", 0.3599, 0.4316, 0.5354], ["O", 0.0221, 0.2405, 0.583], ["O", 0.7295, 0.4036, 0.9303], ["Sc", 0.0481, 0.0518, 0.3297], ["O", 0.836, 0.4903, 0.1649], ["O", 0.1004, 0.6337, 0.7717], ["Sc", 0.3006, 0.9389, 0.2808], ["Ta", 0.6371, 0.7253, 0.1391], ["O", 0.686, 0.1526, 0.8365], ["O", 0.4506, 0.9952, 0.4072], ["O", 0.4967, 0.0591, 0.0161], ["O", 0.1451, 0.6642, 0.2381], ["O", 0.6125, 0.7193, 0.3119], ["Sc", 0.5895, 0.8994, 0.353], ["O", 0.3651, 0.0506, 0.7429], ["Sc", 0.9523, 0.6237, 0.523], ["Ta", 0.6596, 0.5611, 0.6164], ["O", 0.9212, 0.5993, 0.3501], ["O", 0.6972, 0.4012, 0.6801], ["O", 0.3801, 0.5442, 0.2969], ["O", 0.9435, 0.4033, 0.7896], ["O", 0.6663, 0.029, 0.2701], ["O", 0.8666, 0.6213, 0.8926], ["Ta", 0.101, 0.8695, 0.5411], ["Sc", 0.6125, 0.2475, 0.7068], ["O", 0.4178, 0.8632, 0.8641], ["Sc", 0.7985, 0.011, 0.8522], ["Ta", 0.808, 0.4705, 0.3275], ["Ta", 0.3397, 0.2056, 0.7252], ["Ta", 0.769, 0.8569, 0.6209], ["O", 0.6387, 0.5891, 0.7871], ["Sc", 0.0548, 0.3629, 0.4058], ["O", 0.2538, 0.4562, 0.6841], ["O", 0.828, 0.0167, 0.6594], ["Ta", 0.2547, 0.6505, 0.355], ["Ta", 0.4565, 0.9049, 0.0209], ["Sc", 0.9649, 0.643, 0.1731], ["Ta", 0.2817, 0.2587, 0.3], ["O", 0.1897, 0.9462, 0.4295], ["O", 0.5814, 0.7761, 0.9825], ["O", 0.0437, 0.4782, 0.5452], ["O", 0.4398, 0.2706, 0.3773], ["O", 0.01, 0.7895, 0.0588], ["O", 0.2918, 0.6061, 0.523], ["O", 0.1844, 0.2406, 0.7751], ["O", 0.5928, 0.1343, 0.571], ["O", 0.4666, 0.2493, 0.8284], ["O", 0.7092, 0.9044, 0.4821], ["O", 0.2872, 0.3463, 0.1648], ["O", 0.1296, 0.9458, 0.2133], ["O", 0.6371, 0.7334, 0.6178], ["Ta", 0.2515, 0.6305, 0.689], ["Sc", 0.257, 0.9211, 0.7955], ["O", 0.5168, 0.5217, 0.5285], ["Ta", 0.8068, 0.4887, 0.8155], ["O", 0.1093, 0.991, 0.6798], ["O", 0.9084, 0.0889, 0.2403], ["O", 0.7131, 0.2289, 0.1039], ["O", 0.0789, 0.438, 0.2385], ["O", 0.7243, 0.5575, 0.4537], ["O", 0.9508, 0.1279, 0.807], ["O", 0.2117, 0.0316, 0.9327], ["O", 0.5182, 0.3516, 0.0569], ["O", 0.4478, 0.2992, 0.6183], ["O", 0.2201, 0.8035, 0.6503], ["O", 0.012, 0.0359, 0.022], ["O", 0.5743, 0.5725, 0.1255], ["O", 0.7958, 0.7263, 0.1454], ["O", 0.9268, 0.7991, 0.5823], ["Sc", 0.5598, 0.75, 0.7995], ["Ta", 0.9815, 0.0938, 0.6456], ["O", 0.9868, 0.0038, 0.4924], ["O", 0.1066, 0.7202, 0.4637], ["O", 0.1217, 0.209, 0.3328], ["O", 0.7633, 0.9906, 0.0258], ["Sc", 0.0878, 0.161, 0.9198], ["O", 0.309, 0.8909, 0.0968], ["Sc", 0.5739, 0.2072, 0.9683], ["Sc", 0.0809, 0.3808, 0.6888], ["Ta", 0.0069, 0.7217, 0.8958], ["Sc", 0.412, 0.4715, 0.1178], ["O", 0.648, 0.4255, 0.2866], ["O", 0.3468, 0.7789, 0.3438], ["O", 0.8297, 0.5834, 0.6529], ["O", 0.3182, 0.1091, 0.2498], ["Sc", 0.5554, 0.5591, 0.3563], ["O", 0.2378, 0.3763, 0.425], ["O", 0.3907, 0.66, 0.7576], ["Ta", 0.1385, 0.4467, 0.0838], ["Ta", 0.7687, 0.0838, 0.159], ["O", 0.2785, 0.52, 0.0268]]}, "structure_after_r2scan": {"lattice_angstrom": [[11.07, -0.11, 0.001], [-0.11, 11.648, -0.174], [0.001, -0.174, 11.535]], "sites_fractional": [["O", 0.0927, 0.2943, 0.027], ["O", 0.8731, 0.3502, 0.3779], ["O", 0.5251, 0.8571, 0.1716], ["O", 0.1543, 0.8262, 0.8877], ["Ta", 0.4611, 0.1282, 0.4807], ["O", 0.6769, 0.8969, 0.766], ["O", 0.3123, 0.1394, 0.5534], ["O", 0.0359, 0.5394, 0.0509], ["O", 0.908, 0.8499, 0.8076], ["Ta", 0.1232, 0.9237, 0.0356], ["Sc", 0.686, 0.4082, 0.0987], ["Sc", 0.3588, 0.4363, 0.5504], ["O", 0.0191, 0.2429, 0.5852], ["O", 0.7294, 0.4092, 0.9316], ["Sc", 0.0552, 0.0458, 0.327], ["O", 0.8355, 0.4927, 0.167], ["O", 0.088, 0.6504, 0.753], ["Sc", 0.2996, 0.9231, 0.2721], ["Ta", 0.6311, 0.7191, 0.132], ["O", 0.688, 0.1623, 0.8349], ["O", 0.4565, 0.9836, 0.4019], ["O", 0.5027, 0.0577, 0.0238], ["O", 0.1409, 0.6711, 0.2354], ["O", 0.6127, 0.7177, 0.3044], ["Sc", 0.5976, 0.8964, 0.3425], ["O", 0.3736, 0.0535, 0.7411], ["Sc", 0.9482, 0.6229, 0.5217], ["Ta", 0.6664, 0.5641, 0.6263], ["O", 0.9223, 0.6076, 0.3451], ["O", 0.6997, 0.4085, 0.6878], ["O", 0.3782, 0.5425, 0.3032], ["O", 0.9471, 0.4082, 0.795], ["O", 0.6691, 0.0266, 0.2602], ["O", 0.8739, 0.6239, 0.9011], ["Ta", 0.0987, 0.8696, 0.5374], ["Sc", 0.6135, 0.2554, 0.7101], ["O", 0.4203, 0.8692, 0.8627], ["Sc", 0.7934, 0.0235, 0.8453], ["Ta", 0.8072, 0.481, 0.3273], ["Ta", 0.3421, 0.2037, 0.7227], ["Ta", 0.766, 0.8636, 0.6214], ["O", 0.6415, 0.5964, 0.792], ["Sc", 0.0514, 0.3559, 0.4158], ["O", 0.2473, 0.4728, 0.6897], ["O", 0.8272, 0.0223, 0.6547], ["Ta", 0.2462, 0.6477, 0.3535], ["Ta", 0.4612, 0.9061, 0.0188], ["Sc", 0.9628, 0.6469, 0.164], ["Ta", 0.2819, 0.2473, 0.3138], ["O", 0.1852, 0.9315, 0.418], ["O", 0.5833, 0.7796, 0.9794], ["O", 0.0388, 0.4782, 0.5464], ["O", 0.4495, 0.2486, 0.3762], ["O", 0.0106, 0.7846, 0.0381], ["O", 0.2923, 0.6041, 0.5203], ["O", 0.1858, 0.2436, 0.7739], ["O", 0.5936, 0.1393, 0.5768], ["O", 0.4677, 0.2496, 0.8305], ["O", 0.7017, 0.9023, 0.4848], ["O", 0.2949, 0.3283, 0.181], ["O", 0.1234, 0.9371, 0.2024], ["O", 0.6451, 0.7318, 0.6237], ["Ta", 0.2482, 0.6427, 0.6781], ["Sc", 0.2624, 0.9287, 0.788], ["O", 0.5216, 0.5216, 0.5366], ["Ta", 0.8093, 0.4921, 0.8213], ["O", 0.1131, 0.9924, 0.6732], ["O", 0.915, 0.0844, 0.234], ["O", 0.7208, 0.2306, 0.1044], ["O", 0.0994, 0.4369, 0.2664], ["O", 0.7356, 0.565, 0.4644], ["O", 0.9557, 0.1264, 0.8035], ["O", 0.2162, 0.0337, 0.931], ["O", 0.5209, 0.3429, 0.0619], ["O", 0.4422, 0.3054, 0.6258], ["O", 0.2245, 0.8115, 0.6422], ["O", 0.0086, 0.0328, 0.0139], ["O", 0.5732, 0.5693, 0.1083], ["O", 0.7934, 0.7282, 0.1389], ["O", 0.9245, 0.8018, 0.573], ["Sc", 0.5596, 0.7562, 0.7991], ["Ta", 0.9853, 0.0961, 0.6418], ["O", 0.9899, 0.006, 0.4909], ["O", 0.1073, 0.7152, 0.467], ["O", 0.1126, 0.2063, 0.3413], ["O", 0.7607, 0.9995, 0.0157], ["Sc", 0.0915, 0.1595, 0.9212], ["O", 0.3064, 0.89, 0.0874], ["Sc", 0.5723, 0.2046, 0.9691], ["Sc", 0.0807, 0.3849, 0.6878], ["Ta", 0.9964, 0.7391, 0.8714], ["Sc", 0.4168, 0.4587, 0.134], ["O", 0.6378, 0.4463, 0.2866], ["O", 0.3454, 0.7713, 0.3448], ["O", 0.8389, 0.5849, 0.6637], ["O", 0.2994, 0.0933, 0.2708], ["Sc", 0.5514, 0.5715, 0.3705], ["O", 0.2446, 0.3563, 0.4448], ["O", 0.3916, 0.6721, 0.7475], ["Ta", 0.1374, 0.4301, 0.1056], ["Ta", 0.7727, 0.0864, 0.1524], ["O", 0.2786, 0.5013, 0.0477]]}, "run_times": ["r²SCAN and HSE06 on the channel's crystal in our DFT code (8 atoms): 40 s on 16 vCPUs (AMD EPYC).", "melt, quench and vibrations of the glass with PET-MAD, 6 runs (102 atoms): 1,487 to 1,581 s each on 4 vCPUs (AMD EPYC).", "r²SCAN relaxation of the glass in our DFT code, 6 runs (102 atoms): 207 to 460 s each on 16 vCPUs (AMD EPYC).", "levels of the glass in our DFT code, once with HSE06 and twice with dielectric-dependent PBE0, 6 runs (102 atoms): 228 to 411 s each on 16 vCPUs (AMD EPYC).", "melt and quench of the insulator on the channel with PET-MAD, 10 runs (224 atoms): 568 to 1,535 s each on 16 vCPUs (AMD EPYC, Intel Xeon).", "r²SCAN relaxation of the stack in our DFT code, 10 runs (224 atoms): 166 to 635 s each on 16 vCPUs (AMD EPYC, Intel Xeon)."]}